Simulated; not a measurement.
{"formula": "Tl2SrInCl5", "space_group": "Cmc2_1", "property": "relaxed structure and formation energy", "method": {"name": "r²SCAN+rVV10", "program": "our DFT code"}, "notes": ["The values with spin–orbit coupling rest on a further run, with no atom moved. All the others leave it out. In our tests on six compounds, our DFT code and VASP differed by 0.01 eV per atom on average in the coupling's effect on the formation energy.", "The hull is built from a list of measured and predicted phases of these elements, in the same method. Most of those were relaxed by a learned potential and then loosely by DFT, which in a few left the potential's cell as it was.", "Without spin–orbit coupling, which lowers free atoms of Tl, Pb, Bi and Po, the cohesive energy is too high.", "A label such as Tl1 counts that element's sites, in the structure's order.", "Our list of phases has no other structure of this formula, so none was compared.", "Without spin–orbit coupling, the gap in r²SCAN+rVV10 of a halide of Tl or Pb is typically about 10% too narrow."], "structure": {"cell": {"a": 4.263, "b": 17.905, "c": 16.168}, "sites": [["Tl", "4a", 0, 0.0302, 0], ["Tl", "4a", 0, 0.1723, 0.4236], ["Sr", "4a", 0, 0.2789, 0.6395], ["In", "4a", 0, 0.4329, 0.2411], ["Cl", "4a", 0, 0.116, 0.6197], ["Cl", "4a", 0, 0.2095, 0.0184], ["Cl", "4a", 0, 0.2448, 0.2534], ["Cl", "4a", 0, 0.4392, 0.6384], ["Cl", "4a", 0, 0.4415, 0.8894]], "relaxed_in": "r²SCAN+rVV10", "before_relaxation": {"source": "a calculated one from the Alexandria database", "space_group": "Cmc2_1", "cell": {"a": 4.395, "b": 18.275, "c": 16.636}, "sites": [["Tl", "4a", 0, 0.048, 0], ["Tl", "4a", 0, 0.1586, 0.4121], ["Sr", "4a", 0, 0.263, 0.6362], ["In", "4a", 0, 0.4433, 0.2261], ["Cl", "4a", 0, 0.1044, 0.609], ["Cl", "4a", 0, 0.2286, 0.0182], ["Cl", "4a", 0, 0.2553, 0.2485], ["Cl", "4a", 0, 0.4209, 0.6326], ["Cl", "4a", 0, 0.4578, 0.8928]]}}, "values": {"formation_energy_eV_per_atom": -1.65, "energy_above_hull_meV_per_atom": 104, "cohesive_energy_eV_per_atom": 3.41, "band_gap_eV": 3.02, "gap_is_direct": false, "least_direct_gap_eV": 3.13, "density_g_per_cm3": 4.24, "volume_Å3_per_atom": 34.28, "magnetic_order": "none", "formation_energy_with_spin_orbit_eV_per_atom": -1.609, "band_gap_with_spin_orbit_eV": 2.92, "least_direct_gap_with_spin_orbit_eV": 3.04, "dimensions_of_bonding": 3, "is_polar": true, "nearest_neighbours_Å": {"In–Cl": 2.83, "Sr–Cl": 2.85, "Tl–Cl": 3.0}, "neighbours": {"Tl1 and Tl2": "6 Cl at 3.00 to 3.37 Å", "Sr": "6 Cl at 2.85 to 2.93 Å [SrCl₆ octahedron, angles 84 to 99°]", "In": "5 Cl at 2.83 to 3.37 Å", "Cl1": "1 Sr at 2.93 Å, 2 In at 3.03 Å and 2 Tl at 3.26 and 3.33 Å", "Cl2": "2 Sr at 2.90 Å (95° apart) and 3 Tl (1 at 3.22 and 2 at 3.37 Å)", "Cl3": "2 Sr at 2.85 Å, 1 Tl at 3.04 Å and 1 In at 3.37 Å", "Cl4": "1 In at 2.83 Å, 1 Sr at 2.87 Å and 2 Tl at 3.14 Å", "Cl5": "4 Tl (2 at 3.00 and 2 at 3.20 Å) and 1 In at 3.29 Å"}, "shortest_distances_of_other_pairs_Å": {"Tl–Tl": 3.83, "Tl–Sr": 3.98}, "lowest_mixture_of_other_formulas": [{"formula": "TlSr2Cl5", "space_group": "P2_1/c", "share_of_atoms": 0.444, "formation_energy_eV_per_atom": -2.512, "structure_is_from": "the Materials Project"}, {"formula": "Tl3InCl6", "space_group": "P4_2/m", "share_of_atoms": 0.37, "formation_energy_eV_per_atom": -1.358, "structure_is_by_analogy": true}, {"formula": "TlCl", "space_group": "Pm-3m", "share_of_atoms": 0.111, "formation_energy_eV_per_atom": -1.214, "structure_is_from": "the Materials Project"}, {"formula": "In", "share_of_atoms": 0.074}], "energy_above_that_mixture_meV_per_atom": 104}, "notes_on_the_results": {"notes": ["DFT reaches this structure both by itself and after a learned potential has taken the relaxation's first steps. No distortion of lower symmetry was looked for, except any that an order of spins or orbitals brings, so the crystal may be unstable against one.", "Through its 6 Cl, Tl1 shares a face with 1 Tl, edges with 2 Tl, 2 Sr and 2 In, and corners with 4 Tl (Tl–Cl–Tl 126 to 135°), 1 Sr and 2 In. Through its 6 Cl, Tl2 shares faces with 1 Tl and 1 Sr, edges with 2 Tl, and corners with 4 Tl (Tl–Cl–Tl 126 to 135°), 4 Sr and 5 In. Through its 6 Cl, Sr shares a face with 1 Tl, edges with 2 Tl, 2 Sr and 2 In, and corners with 5 Tl and 1 In. Through its 5 Cl, In shares edges with 2 Tl and 2 Sr, and corners with 7 Tl, 1 Sr and 2 In (In–Cl–In 90°).", "The formation energy is relative to hcp Tl, fcc Sr (ferromagnetic in r²SCAN+rVV10, unlike the real metal; the moments lower that metal by about 8 meV per Sr atom), fcc In and Cl₂ molecules.", "No moments survive from a start with parallel spins.", "The band gap is indirect, from a point near k = (0.22, 0, 0) to the zone-boundary point k = (0.5, 0.5, 0). The least direct gap lies at the zone-boundary point k = (0.5, 0.5, 0). Here k is in the reciprocal axes of the conventional cell."], "on_the_method": {"known_error": "On compounds with a large volume per atom in our tests, it missed measured formation enthalpies by 0.06 eV per atom and volumes by 1.7% on average. Its competing phases and elements may have used any of our builds. Put on one zero, their energies agreed within 0.13 meV per atom in nine of ten, but about one magnetic run in fifty ended in another state."}}, "run_times": {"relaxation_and_ground_state": ["The learned potential PET-MAD, first guess at the structure, which DFT may not use (18 atoms): 18 s on 4 vCPUs (AMD EPYC).", "Our DFT code, r²SCAN+rVV10 single point, 3 runs (18 atoms): from 13 s (12 k-points) to 46 s (20 k-points, spin-polarised) on 4 vCPUs (Intel Xeon), summing to 1.7 min.", "Our DFT code, r²SCAN+rVV10 relaxation, 3 runs (18 atoms): from 16 s (12 k-points, 8 steps) to 25 s (80 k-points, 2 steps) on 16 vCPUs, summing to 61 s.", "Our DFT code, r²SCAN+rVV10 single point with band energies, 2 runs (18 atoms, 20 k-points): 13 s (bands at 12 k-points) and 20 s (bands at 30 k-points) on 16 vCPUs (Intel Xeon).", "Our DFT code, r²SCAN+rVV10 single point with band energies (18 atoms, 20 k-points, bands at 7 k-points): 33 s on 4 vCPUs (Intel Xeon).", "Our DFT code, r²SCAN+rVV10+SOC single point with band energies (18 atoms, 12 k-points, bands at 13 k-points): 48 s on 16 vCPUs (Intel Xeon).", "Together these used 48 vCPU-minutes."]}}